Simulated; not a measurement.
{"formula": "YCoB5O10", "space_group": "P2_1/c", "property": "Bader charges", "method": {"name": "r²SCAN+U (U = 2.3 eV on Co), with Bader's analysis of the density", "program": "our DFT code", "known_error": "In our tests on over 100 crystals, our DFT code's and VASP's mean charges of an element differed by 0.01 e in the median, and by about 0.3 e at most, in perchlorates, where our DFT code's match a calculation with all the electrons."}, "notes": ["Sites are numbered by element in the order of the structure's list, and are given only where an element's atoms differ by 0.05 e or more.", "A Bader charge is not an oxidation state: in a salt it's usually smaller, and in an alloy it also counts how the atoms share the space.", "Our own script averages the atoms' charges, and gives any maximum of the density on a bond between two like atoms of a non-metal or metalloid to those atoms.", "The remaining notes are on the crystal's structure and ground state.", "In our tests on oxides, the gap in r²SCAN with a U missed measured ones by 0.5 eV on average, and was about as often too wide as too narrow.", "r²SCAN+U can choose the wrong magnetic order, or give one to a crystal that really has none."], "caution": "The crystal's structure or ground state is in some doubt; see the notes after the results.", "values": {"mean_charges_e": {"Y": 2.34, "Co": 1.46, "B": 2.43, "O": -1.6}, "charges_of_unlike_sites_e": {"O1": -1.62, "O2": -1.61, "O3": -1.56, "O4": -1.59, "O5": -1.59, "O6": -1.62, "O7": -1.61, "O8": -1.63, "O9": -1.53, "O10": -1.6}, "mean_basin_volumes_Å3": {"Y": 12.2, "Co": 9.8, "B": 1.3, "O": 12.3}}, "structure": {"cell": {"a": 8.539, "b": 7.595, "c": 12.262, "beta": 130.3}, "sites": [["Y", "4e", 0.0564, 0.1846, 0.2405], ["Co", "4e", 0.4697, 0.5958, 0.8701], ["B", "4e", 0.085, 0.6745, 0.6035], ["B", "4e", 0.1511, 0.6006, 0.9919], ["B", "4e", 0.278, 0.0322, 0.0558], ["B", "4e", 0.3392, 0.5742, 0.2547], ["B", "4e", 0.4769, 0.1878, 0.9107], ["O", "4e", 0.0247, 0.7301, 0.9784], ["O", "4e", 0.0964, 0.1098, 0.9195], ["O", "4e", 0.1135, 0.5531, 0.8715], ["O", "4e", 0.1929, 0.7069, 0.2287], ["O", "4e", 0.2302, 0.5277, 0.6474], ["O", "4e", 0.3126, 0.0911, 0.8013], ["O", "4e", 0.3076, 0.5328, 0.1231], ["O", "4e", 0.3281, 0.6255, 0.5097], ["O", "4e", 0.4216, 0.1519, 0.4279], ["O", "4e", 0.4554, 0.1483, 0.1387]], "relaxed_in": "r²SCAN+U (U = 2.3 eV on Co)", "starting_structure": "a measured one from the Crystallography Open Database"}, "ground_state": {"method": "r²SCAN+U", "program": "our DFT code", "energy_above_hull_meV_per_atom": 0, "magnetic_order": "ferromagnetic", "kind_of_order_is_decided_in_this_method": false}, "notes_on_the_results": {"notes": ["The remaining notes are on the crystal's structure and ground state.", "The magnetic order is undecided, since the lowest states are too close to rank with confidence."]}, "run_times": {"this_property": ["Our DFT code, r²SCAN+U single point with Bader charges (68 atoms, 75 k-points, spin-polarised): 2.9 min on 16 vCPUs (AMD EPYC)."]}}